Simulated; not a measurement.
{"property": "segregation of a dopant, solute or vacancy to a planar fault", "host": "Ru", "host_structure": "fcc", "fault": "intrinsic stacking fault on (1 1 1)", "guest": "Cd on a site of Ru", "series": ["Guests on sites of Ru at the intrinsic stacking fault on (1 1 1) in fcc Ru"], "definition": "A segregation energy is that of the cell with the guest at a site, less that with it at the reference, 12.0 Å from the fault's middle. A negative one means that the fault binds the guest.", "method": "r²SCAN in VASP 6.6.1, with plane waves and PAW, in a fixed periodic cell of 132 sites, in which the faults lie 24 Å apart and the guest 9.3 Å from its images. The learned potential PET-MAD, which knows no charge, relaxed 15 starts, with the guest or its neighbours pushed off each site. r²SCAN relaxed every atom, from each ideal site, with no shake to break a start's symmetry. It took the PAW files Ru and Cd, and our own optimiser moved the atoms. Any Bader charges are critic2's, on VASP's grid, and any moments are within the PAW spheres. The plane waves had a cutoff of 350 eV, with Gaussian smearing of 0.2 eV, and energies are taken to zero width. It was relaxed on 4×4×1 k-points, and its energy is on 7×7×2. Each final structure was run with and without spin, on the coarser mesh, and the lower state kept. PBEsol and RPBE repeated the main sites as single points on r²SCAN's structures, at 350 and 350 eV. The structures were scaled by 0.993 for PBEsol and 1.009 for RPBE, which brings the pure host to that functional's own volume. There is no spin–orbit coupling, and no vibration or temperature. Neighbours are listed out to 3.27 Å, or to 1.22 times the nearest one's distance if that is more. The clean fault's and the perfect crystal's values are from smaller cells, with their own meshes and cutoffs.", "known_errors": "No segregation energy has been checked directly. The changes that they imply in an intrinsic fault's energy missed their check against four measured alloys of Cu and Ag, with 5 to 10% of solute: all fell, as measured, but the median error was 75% (8 mJ/m²), and the three of Cu fell too far. Wider or longer cells, or denser k-meshes, moved the energies of ten substitutional solutes in nonmagnetic elemental metals by 0.005 eV (5%) on average, and at most by 0.02. Larger cells weren't tried in compounds. A search with three times the starts and no symmetry changed one of 13 cases drawn at random, none of them an interstitial, by over 0.01 eV. That was Ni in TiN, by 0.06, which can leave its site in several directions. A metal's expansion is an estimate, corrected by the finer mesh's stress and a guessed stiffness, and can differ by 0.05 Å from its relaxed structure's. Any checks and tests that are quoted were made in another program, our DFT code, on like cells. On six nonmagnetic solutes in metals, the two programs' segregation energies differed on average by 0.005 eV (6%) in r²SCAN, and 0.006 (9%) in PBEsol and RPBE.", "doubts": ["Some of these results are doubtful; see the notes after them."], "segregation_energy_on_the_site_nearest_the_fault's_middle_eV": {"r2SCAN": 0.738, "PBEsol": 0.705, "RPBE": 0.707}, "agreement": "The methods agree on the sign. They span 0.033, or 5% of their mean size.", "lowest_site_near_the_fault": {"height_ang": -5.43, "segregation_energy_eV": {"r2SCAN": -0.099, "PBEsol": -0.098, "RPBE": -0.093}}, "sites": [{"height_ang": -1.05, "segregation_energy_eV": {"r2SCAN": 0.738, "PBEsol": 0.705, "RPBE": 0.707}, "r2SCAN": {"without_the_guest": {"stacking": "hexagonal", "neighbours_ang": "3 Ru at 2.614, 3 Ru at 2.658, 6 Ru at 2.677"}, "neighbours_ang": "6 Ru at 2.723, 3 Ru at 2.731, 3 Ru at 2.743", "move_off_the_site_ang": 0.08, "bader_charge_e": 0.3, "segregation_on_the_coarser_mesh_eV": 0.801}}, {"height_ang": -3.22, "segregation_energy_eV": {"r2SCAN": 0.163, "PBEsol": 0.153, "RPBE": 0.154}, "r2SCAN": {"without_the_guest": {"stacking": "cubic", "neighbours_ang": "3 Ru at 2.658, 6 Ru at 2.677, 3 Ru at 2.696"}, "neighbours_ang": "3 Ru at 2.755, 9 Ru at 2.765", "move_off_the_site_ang": 0.06, "bader_charge_e": 0.3, "segregation_on_the_coarser_mesh_eV": 0.237}}, {"height_ang": -5.43, "segregation_energy_eV": {"r2SCAN": -0.099, "PBEsol": -0.098, "RPBE": -0.093}, "r2SCAN": {"without_the_guest": {"stacking": "cubic", "neighbours_ang": "3 Ru at 2.666, 6 Ru at 2.677, 3 Ru at 2.696"}, "neighbours_ang": "6 Ru at 2.766, 6 Ru at 2.781", "move_off_the_site_ang": 0.01, "bader_charge_e": 0.3, "segregation_on_the_coarser_mesh_eV": -0.064}}, {"height_ang": -9.79, "segregation_energy_eV": {"r2SCAN": -0.045}, "r2SCAN": {"without_the_guest": {"stacking": "cubic", "neighbours_ang": "9 Ru at 2.676, 3 Ru at 2.682"}, "neighbours_ang": "6 Ru at 2.767, 6 Ru at 2.781", "move_off_the_site_ang": 0.0, "bader_charge_e": 0.3, "segregation_on_the_coarser_mesh_eV": -0.049}}, {"height_ang": -11.97, "role": "the reference", "stands_at_eV": 0.0, "r2SCAN": {"without_the_guest": {"stacking": "cubic", "neighbours_ang": "12 Ru at 2.676"}, "neighbours_ang": "6 Ru at 2.765, 6 Ru at 2.779", "move_off_the_site_ang": 0.0, "bader_charge_e": 0.3}}], "change_in_the_fault's_energy_for_each_percent_of_those_sites_mJ_per_m2": {"about": "It's an estimate for dilute guests spread at random, with no segregation. One part sums the energies on the 6 atomic planes of Ru nearest the fault, and is uncertain by about 7.0, from the reference alone. The other is from the fault's own stress, as each per cent changes the lattice by +0.147%, taken as alike along all axes.", "r2SCAN": 31.1, "its_parts": {"from_the_sites": 41.5, "from_the_lattice": -10.4}}, "relaxation_volume_at_the_reference_from_the_cell's_pressure_r2SCAN_ang3": 6.0, "clean_fault_r2SCAN": {"energy_mJ_per_m2": -605, "expansion_along_the_normal_ang": -0.1, "volume_for_each_site_ang3": 13.51}, "perfect_crystal_r2SCAN": {"space_group": "Fm-3m (225)", "unstrained_cell_to_which_the_indices_refer": {"a_ang": 3.786, "b_ang": 3.786, "c_ang": 3.786, "alpha": 90.0, "beta": 90.0, "gamma": 90.0}, "bulk_modulus_at_fixed_shape_and_sites_GPa": 333}, "structures_r2SCAN": {"about": "The atoms are those nearest the guest, in Å from it, with z along the fault's normal.", "cell_ang": [[8.031, -4.637, 0.0], [0.0, 9.273, 0.0], [0.0, 0.0, 23.945]], "at_a_height_of_-1.05_ang": ["Cd 0.000 0.000 0.000", "Ru 1.360 2.358 0.079", "Ru 2.722 -0.001 0.079", "Ru -1.362 -2.356 0.079", "Ru 1.362 -2.356 0.079", "Ru -2.722 -0.001 0.079", "Ru -1.360 2.358 0.079", "Ru 1.410 0.814 -2.193", "Ru 0.000 -1.628 -2.193", "Ru -1.410 0.814 -2.193", "Ru 1.351 0.780 2.256", "Ru 0.000 -1.560 2.256", "Ru -1.351 0.780 2.256", "Ru -2.666 -1.539 -2.071", "Ru 2.666 -1.539 -2.071", "Ru 0.000 3.078 -2.071", "Ru -2.672 -1.543 2.190", "Ru 2.672 -1.543 2.190", "Ru 0.000 3.086 2.190", "Ru 0.000 0.000 4.343", "Ru -1.332 -0.769 -4.303", "Ru 0.000 1.538 -4.303", "Ru 1.332 -0.769 -4.303", "Ru 2.685 3.078 -2.097", "Ru 4.008 0.787 -2.097", "Ru -1.323 -3.864 -2.097", "Ru 1.323 -3.864 -2.097", "Ru -4.008 0.787 -2.097", "Ru -2.685 3.078 -2.097", "Ru 4.014 2.318 0.082"], "at_the_reference": ["Cd 0.000 0.000 0.000", "Ru 1.382 2.394 0.000", "Ru 2.765 0.000 0.000", "Ru -1.382 -2.394 0.000", "Ru 1.382 -2.394 0.000", "Ru -2.765 0.000 0.000", "Ru -1.382 2.394 0.000", "Ru 1.391 0.803 -2.268", "Ru -1.391 -0.803 2.268", "Ru 1.391 -0.803 2.268", "Ru 0.000 -1.607 -2.268", "Ru 0.000 1.607 2.268", "Ru -1.391 0.803 -2.268", "Ru 2.654 1.532 2.168", "Ru -2.654 -1.532 -2.168", "Ru 0.000 -3.065 2.168", "Ru 2.654 -1.532 -2.168", "Ru -2.654 1.532 2.168", "Ru 0.000 3.065 -2.168", "Ru -4.003 -0.782 2.196", "Ru 2.679 3.076 -2.196", "Ru -2.679 -3.076 2.196", "Ru 4.003 0.782 -2.196", "Ru -1.324 -3.858 -2.196", "Ru 2.679 -3.076 2.196", "Ru 1.324 -3.858 -2.196", "Ru 4.003 -0.782 2.196", "Ru -4.003 0.782 -2.196", "Ru -1.324 3.858 2.196", "Ru -2.679 3.076 -2.196"]}, "notes_on_the_results": {"doubts": ["The two farthest sites differ by 0.045 eV, or 6% of the largest energy near the fault, so the reference is that uncertain."]}, "run_times": ["r²SCAN relaxation of the perfect crystal, in VASP (1 atoms): 294 s on 16 vCPUs (AMD EPYC).", "r²SCAN relaxation of a fault, with single points of it and of the perfect crystal, in VASP (11 atoms): 1,839 s on 32 vCPUs (AMD EPYC).", "a search of a guest's sites and forms on the learned potential PET-MAD (132 atoms): 58 s on 16 vCPUs (AMD EPYC).", "r²SCAN runs of the wide cell without a guest, in VASP, 2 runs (132 atoms): 3,336 to 8,462 s each on 32 vCPUs (AMD EPYC, Intel Xeon).", "r²SCAN relaxation and single point of a guest at one site, in VASP, 5 runs (132 atoms): 4,412 to 9,896 s each on 32 vCPUs (AMD EPYC, Intel Xeon).", "PBEsol search for the perfect crystal's volume, in VASP (1 atoms): 49 s on 16 vCPUs (AMD EPYC).", "PBEsol single points on r²SCAN's structures, in VASP, 4 runs (132 atoms): 2,545 to 3,500 s each on 32 vCPUs (AMD EPYC).", "RPBE search for the perfect crystal's volume, in VASP (1 atoms): 65 s on 16 vCPUs (AMD EPYC).", "RPBE single points on r²SCAN's structures, in VASP, 4 runs (132 atoms): 2,603 to 3,803 s each on 32 vCPUs (AMD EPYC)."]}